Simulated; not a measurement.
{"formula": "BaTm2NiO5", "space_group": "Pnma", "property": "refractive index and optical absorption", "method": {"name": "r²SCAN+U by independent particles, moved to HSE06's gap, without excitons, local fields, phonons or spin–orbit coupling", "program": "our DFT code", "known_error": "We have no test on magnets or with 4f electrons held in the core, and in our tests on 54 other crystals with direct gaps over 1.2 eV, it missed the refractive index measured below the gap by 3% on average."}, "notes": ["In a magnet one shift for all transitions is crude, and those within an ion's own shell, which colour many such crystals, are missing. The 4f electrons of Tm are held in the core, so every transition from or to them is missing, and the real crystal can absorb light below these onsets.", "The onsets share the error of HSE06's gap. In our tests on 44 magnetic insulators of 3d metals, HSE06 missed the measured gap, mostly an edge of absorption, by 0.7 eV on average, and was usually too wide.", "Coordinates of k are in the reciprocal axes of the conventional cell.", "The remaining notes are on the crystal's structure and ground state.", "Tm is calculated as trivalent, with its 4f electrons held in the core, so their moment and levels are left out. Its PAW file is pslibrary's, regenerated with an added f projector that was set by agreement with VASP.", "Tm's empty 4f level may really lie below the conduction band, and narrow the gap.", "In our tests on oxides of divalent Mn or Ni, the gap in r²SCAN with a U was mostly too narrow, by up to 1.8 eV.", "r²SCAN+U can choose the wrong magnetic order, or give one to a crystal that really has none."], "structure": {"cell": {"a": 12.132, "b": 5.626, "c": 6.92}, "sites": [["Ba", "4c", 0.096, 0.25, 0.078], ["Tm", "4c", 0.208, 0.25, 0.6242], ["Tm", "4c", 0.4259, 0.25, 0.9011], ["Ni", "4c", 0.343, 0.25, 0.3051], ["O", "4c", 0.3955, 0.25, 0.5774], ["O", "8d", 0.0648, 0.5026, 0.6685], ["O", "8d", 0.2251, 0.5004, 0.3658]], "relaxed_in": "r²SCAN+U (U = 2.4 eV on Ni)", "starting_structure": "a measured one from the Crystallography Open Database"}, "values": {"refractive_index_at_long_wavelengths": 2.01, "electronic_permittivity": 4.03, "refractive_index_at_589_nm": 2.05, "refractive_index_at_589_nm_by_polarisation": {"along a": 2.06, "along b": 2.03, "along c": 2.05}, "birefringence_at_long_wavelengths": 0.024, "birefringence_at_589_nm": 0.027, "abbe_number": 36, "onset_of_direct_absorption_at_1_per_μm_eV": 4.06, "onset_above_band_gap_eV": 0.66, "onset_of_direct_absorption_at_10_per_μm_eV": 4.98, "direct_absorption_at_589_nm_per_μm": 0, "efficiency_of_an_ideal_solar_cell_0.5_μm_thick_by_direct_absorption_percent": 0.2}, "ground_state": {"method": "r²SCAN+U", "program": "our DFT code", "energy_above_hull_meV_per_atom": 0, "magnetic_order_without_4f_moments": "antiferromagnetic"}, "notes_on_the_results": {"notes": ["Every transition is moved up by 1.04 eV, which makes the least direct gap 3.40 eV, as in HSE06. That is also its band gap.", "The transition across r²SCAN+U's least direct gap, at the zone-boundary point k = (0.5, 0, 0), is forbidden or nearly so: its Kane energy 2|p|²/m is under 0.01 eV. The first transition at that point whose mean Kane energy is 1 eV or more lies 2.85 eV higher.", "Direct absorption that is under 1 per μm, but can still matter in a thick piece, begins at the least direct gap of 3.40 eV.", "Some polarisation reaches 1 per μm at 4.03 eV, and at 4.25 eV all of them do, a spread of 0.22 eV. By axis, it is first reached at 4.03 eV along a, 4.25 eV along b and 4.08 eV along c.", "Up to 10 eV, the mean ε₂, smoothed by 0.1 eV, has peaks of 1.1 at 5.1 eV and 0.91 at 5.6 eV."]}, "run_times": {"this_property": ["Our DFT code, HSE06 single point with band energies (36 atoms, 18 k-points, bands at 6 k-points, spin-polarised): 10 min on 32 vCPUs (AMD EPYC).", "Our DFT code, r²SCAN+U single point with independent-particle optics (36 atoms, 80 k-points, 40-point k-mesh for the optics, 343 bands, k·p interpolation between the k-points, spin-polarised): 3.0 min on 16 vCPUs (AMD EPYC).", "Our DFT code, r²SCAN+U single point with independent-particle optics (36 atoms, 80 k-points, 1 k-point for the optics, 131 empty bands, spin-polarised): 3.2 min on 16 vCPUs (AMD EPYC).", "Together these used 7.1 vCPU-hours."]}}